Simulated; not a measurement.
{"formula": "RbPrSe2", "space_group": "R-3m", "property": "lattice thermal conductivity", "of": {"temperature_K": 300}, "method": {"name": "the phonons' Boltzmann equation with three-phonon, four-phonon and isotope scattering, and wave-like tunnelling between branches, on forces from r²SCAN+rVV10", "program": "Our DFT code, phono3py 4.13 and FourPhonon 1.3, with our own scripts for the force constants", "known_error": "In our test of r²SCAN near 300 K on 44 crystals that are bonded in three dimensions, it lay typically 13% above single crystals' measured values and 50% above polycrystals', and one in ten was off by a factor of 2."}, "notes": ["The conductivity is a mean over directions, for the perfect lattice as it is at 0 K, whether or not that survives to this temperature.", "The force constants were fitted to the forces in 108 randomly displaced supercells, with Born charges found by perturbation theory in our DFT code with r²SCAN.", "The strongest bonds set the cubic forces' share, which says little of a loosely held atom.", "The carriers' medians are weighted by the heat that each mode carries, and that of the free path needn't be the product of the other two. These medians follow whichever modes still carry the heat, so more scattering can raise them.", "Branches are counted from the lowest at each wavevector.", "The phonons' mesh has 3,969 wavevectors, and a listed mode's share of the heat is that of all its equivalent wavevectors together. The modes nearest Γ also stand for the longer waves that the mesh misses, so their shares, and those of the lowest frequencies, depend on the mesh.", "Tunnelling between branches is in the conductivity, and is left out of the shares of the heat and of the medians.", "The grains' walls are taken to scatter every phonon. The values by axis within one grain include tunnelling.", "The 4f levels of Pr, which scatter phonons and hold heat in a real crystal, are left out.", "Wavevectors q are in the reciprocal axes of the conventional cell.", "Our tests of these vibrations against measurement had no crystal with a partly filled 4f shell in the core.", "The remaining notes are on the crystal's structure and ground state.", "Pr is calculated as trivalent, with its 4f electrons held in the core, so their moment and levels are left out. Its PAW file is pslibrary's, regenerated with an added f projector that was set by agreement with VASP.", "The gap in r²SCAN+rVV10 is usually too narrow, but the 4f levels that are left out, above all Pr's and Tb's, can really lie inside a wide gap, and make the real one narrower still."], "caution": "Some of these results are doubtful; see the notes after them.", "structure": {"cell": {"a": 4.37, "c": 23.75}, "sites": [["Rb", "3a", 0, 0, 0], ["Pr", "3b", 0, 0, 0.5], ["Se", "6c", 0, 0, 0.2351]], "relaxed_in": "r²SCAN+rVV10", "starting_structure": "a measured one from the Crystallography Open Database"}, "values": {"conductivity_W_per_m_K": 3.2, "conductivity_by_axis_W_per_m_K": {"a": 3.7, "b": 3.7, "c": 2.0}, "isotopically_pure_conductivity_W_per_m_K": 3.2, "conductivity_in_100_nm_grains_W_per_m_K": 2.5, "conductivity_by_axis_within_one_100_nm_grain_W_per_m_K": {"a": 3.0, "b": 3.0, "c": 1.4}, "frequency_below_which_heat_is_carried_in_100_nm_grains_cm-1": {"50%": 58, "90%": 135}, "percent_of_heat_by_the_lowest_three_branches_in_100_nm_grains": 70, "lattice_thermal_diffusivity_mm2_per_s": 2.6, "isochoric_heat_capacity_MJ_per_m3_K": 1.23, "heat_carriers": {"median_free_path_nm": 17, "median_speed_km_per_s": 1.7, "median_lifetime_ps": 9.6, "percent_of_heat_capacity_that_carries_half_the_heat": 5.5}, "frequency_below_which_heat_is_carried_cm-1": {"50%": 53, "90%": 107}, "percent_of_heat_by_frequency_cm-1": {"0 to 20": 15, "20 to 40": 17, "40 to 60": 28, "60 to 80": 19, "80 to 100": 9, "100 to 120": 3, "120 to 140": 2, "140 to 160": 4, "over 160": 3}, "percent_of_heat_by_branch": {"1": 29, "2": 26, "3": 21, "4": 4, "5": 9, "6": 3, "7 to 12": 9}, "modes_that_carry_the_most_heat": [{"branch": 1, "at": "q = (0, 1/21, 1/3)", "equivalent_wavevectors": 6, "frequency_cm-1": 13, "speed_km_per_s": 2.2, "lifetime_ps": 160, "percent_of_heat": 2.0}, {"branch": 3, "at": "q = (1/21, 0, 0)", "equivalent_wavevectors": 6, "frequency_cm-1": 16, "speed_km_per_s": 4.0, "lifetime_ps": 46, "percent_of_heat": 1.9}, {"branch": 2, "at": "q = (1/21, 0, 1/3)", "equivalent_wavevectors": 6, "frequency_cm-1": 13, "speed_km_per_s": 2.2, "lifetime_ps": 130, "percent_of_heat": 1.7}, {"branch": 2, "at": "q = (1/21, 0, 0)", "equivalent_wavevectors": 6, "frequency_cm-1": 10, "speed_km_per_s": 2.4, "lifetime_ps": 92, "percent_of_heat": 1.5}, {"branch": 3, "at": "q = (0, 0, 1/3)", "equivalent_wavevectors": 2, "frequency_cm-1": 16, "speed_km_per_s": 3.5, "lifetime_ps": 93, "percent_of_heat": 1.3}, {"branch": 1, "at": "q = (1/21, 0, 1/3)", "equivalent_wavevectors": 6, "frequency_cm-1": 12, "speed_km_per_s": 1.8, "lifetime_ps": 120, "percent_of_heat": 1.0}, {"branch": 2, "at": "q = (2/21, 0, 1/3)", "equivalent_wavevectors": 6, "frequency_cm-1": 18, "speed_km_per_s": 1.9, "lifetime_ps": 130, "percent_of_heat": 0.9}, {"branch": 1, "at": "q = (1/21, 0, 0)", "equivalent_wavevectors": 6, "frequency_cm-1": 9, "speed_km_per_s": 2.2, "lifetime_ps": 59, "percent_of_heat": 0.8}], "heat_capacity_weighted_anharmonic_linewidth_percent_of_frequency": 1.3, "cubic_forces_at_classical_thermal_displacements_percent_of_harmonic": 22, "four_phonon_percent_of_heat_carrying_phonons_scattering": 10, "tunnelling_percent_of_conductivity": 2}, "ground_state": {"method": "r²SCAN+rVV10", "program": "our DFT code", "energy_above_hull_meV_per_atom": 0, "magnetic_order_without_4f_moments": "none"}, "notes_on_the_results": {"notes": ["The conductivity would be 14% higher without four-phonon scattering, and 4% lower in the relaxation-time approximation.", "Our own correction for the longest sound waves, which phono3py's mesh samples poorly, gives 5% of the conductivity.", "By the fitted force constants, the lowest optical mode at Γ is 72 cm⁻¹, moving the atoms mostly perpendicular to c, with 74% of its kinetic energy on Rb and 23% on Pr; and the lowest mode of the waves that double the cell, at q = (0, 0, 3/2), is 35 cm⁻¹, moving the atoms mostly perpendicular to c, with 56% of its kinetic energy on Pr and 44% on Se. Under 40 cm⁻¹ the fit can be off by tens of cm⁻¹, and can hide a weak instability. A mode can be low because its atoms are heavy, so these shares needn't show which atom is held most loosely.", "A separate calculation of its harmonic spectrum, by frozen waves, found no imaginary mode at its own wavevectors."]}, "run_times": {"this_property": ["Drawing of randomly displaced supercells: 1 s on 4 vCPUs (AMD EPYC).", "Our DFT code, r²SCAN+rVV10 single point, 58 runs: from 8 s (20 atoms, 16 k-points) to 23 s (32 atoms, 18 k-points) on 16 vCPUs (AMD EPYC), summing to 12 min.", "Our DFT code, r²SCAN+rVV10 single point, 54 runs: from 11 s (16 atoms, 2×2×2 k-mesh) to 25 s (24 atoms, 9 k-points) on 4 vCPUs (AMD EPYC), summing to 17 min.", "Our DFT code, r²SCAN DFPT permittivity and Born charges with their ground state (4 atoms, 108 k-points, 256-point k-mesh for the field's response in a reduced basis, 400-point k-mesh for the sum of the electric susceptibility): 1.8 min on 4 vCPUs (AMD EPYC).", "phono3py and FourPhonon, phonon Boltzmann transport with three-phonon scattering and randomly sampled four-phonon processes, after a fit of force constants to given forces (4 atoms, 3,969 three-phonon q-points): 5.6 min on 16 vCPUs (AMD EPYC).", "Together these used 5.9 vCPU-hours."]}}